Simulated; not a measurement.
{"formula": "LaCo2Zn", "space_group": "R-3m", "property": "electric field gradients and quadrupole couplings", "method": {"name": "r²SCAN", "program": "dft", "known_error": "In our tests on 74 crystals, none a known magnet or with a U, 83 quadrupole couplings lay typically 10% from the measured ones, but small ones can be far off, and in four salts with nearly degenerate d orbitals Fe's Mössbauer splittings were mostly 1.6 to 3 times too large."}, "notes": ["The gradients are for atoms at rest. Vzz is the tensor's principal value of largest size. A coupling is the size of eQVzz/h, for the isotope's tabulated quadrupole moment Q (Stone, IAEA, INDC(NDS)-0833, 2021).", "The gradients are those of the magnetic state, whose order, uneven filling of the orbitals or slight distortion can give a site a gradient or an asymmetry that the structure's symmetry forbids. Where it makes a site's atoms differ, the largest is given. An NQR line leaves out the hyperfine field of that order, which would split it.", "The remaining notes are on the crystal's structure and ground state.", "r²SCAN puts the magnetic metals Cr, Fe and Co too low in energy beside many of their compounds, so one that has been made can seem unstable, most of all where that element is among its competing phases.", "r²SCAN can give a metal moments that are too large, or that the real one lacks, and can choose the wrong order."], "caution": "Some of these results are doubtful; see the notes after them.", "structure": {"cell": {"a": 4.191, "c": 15.129}, "sites": [["La", "3a", 0, 0, 0], ["Co", "6c", 0, 0, 0.1804], ["Zn", "3b", 0, 0, 0.5]], "relaxed_in": "r²SCAN", "starting_structure": "a calculated one from the Alexandria database"}, "values": {"sites": {"La": {"Vzz_1e21_V_per_m2": -10.9, "asymmetry": 0.0, "isotope": "139La", "quadrupole_coupling_size_MHz": 54.5, "highest_NQR_line_MHz": 11.7}, "Co": {"Vzz_1e21_V_per_m2": 5.4, "asymmetry": 0.0, "Vzz_axis": "along c", "isotope": "59Co", "quadrupole_coupling_size_MHz": 54.9, "highest_NQR_line_MHz": 11.8}, "Zn": {"Vzz_1e21_V_per_m2": 9.58, "asymmetry": 0.0, "isotope": "67Zn", "quadrupole_coupling_size_MHz": 28.3, "highest_NQR_line_MHz": 8.48}}}, "ground_state": {"method": "r²SCAN", "program": "dft", "energy_above_hull_meV_per_atom": 95, "magnetic_order": "antiferromagnetic"}, "notes_on_the_results": {"notes": ["By Löwdin's projections, Co's d orbitals hold 7.85 electrons, and dxy + dx²−y² − (dxz + dyz)/2 − dz² is −0.10, with z along the axis of Vzz. These counts move charge from anions to cations, so they compare only between sites with like neighbours, and to about 0.03 electron. A positive imbalance makes Vzz more positive, but uneven p orbitals, which aren't counted, often outweigh it.", "At La and Zn, a coarser mesh of k-points may change the gradient by up to a quarter, or by 0.04 × 10²¹ V/m² where it is small.", "The remaining notes are on the crystal's structure and ground state.", "The crystal lies 95 meV per atom above another structure of this formula, one from Alexandria in space group Pmma."]}, "run_times": {"this_property": ["r²SCAN single point with electric field gradients, 2 runs (8 atoms, spin-polarised): 37 s (1,350 k-points) and 68 s (3,267 k-points) on 16 vCPUs (Intel Xeon).", "r²SCAN single point (8 atoms, 1,728 k-points, spin-polarised): 51 s on 16 vCPUs (Intel Xeon).", "Together these used 42 vCPU-minutes."]}}